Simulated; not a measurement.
{"formula": "Sr2NiCu3Sn4", "space_group": "P-4m2", "property": "plasma frequency and Fermi velocity", "method": {"name": "r²SCAN", "program": "The DFT code and BoltzTraP2 26.3.1", "known_error": "In our tests on 28 metals, its plasma frequencies missed the measured ones by 13% in the median and were mostly too high, most of all in the magnets Fe and FeSn, at 1.7 and 2.6 times the measured."}, "notes": ["BoltzTraP2 interpolated the bands from 605 irreducible k-points. The sums over the Fermi surface are at 300 K, without spin–orbit coupling. The plasma frequency is Drude's, unscreened. All electrons are taken to have one mean free path λ, which isn't calculated. Correlations that make electrons heavier are left out."], "structure": {"cell": {"a": 4.527, "c": 10.655}, "sites": [["Sr", "2g", 0, 0.5, 0.24], ["Ni", "1a", 0, 0, 0], ["Cu", "1b", 0.5, 0.5, 0], ["Cu", "2g", 0, 0.5, 0.6368], ["Sn", "1c", 0.5, 0.5, 0.5], ["Sn", "1d", 0, 0, 0.5], ["Sn", "2g", 0, 0.5, 0.8834]], "relaxed_in": "r²SCAN", "starting_structure": "a calculated one from the Alexandria database"}, "values": {"plasma_frequency_eV": 4.91, "rms_fermi_velocity_1e5_m_per_s": 6.84, "resistivity_times_mean_free_path_1e-16_ohm_m2": 14.7, "lowest_plasma_frequency_eV": 2.79, "highest_plasma_frequency_eV": 5.67, "resistivity_times_mean_free_path_along_best_axis_1e-16_ohm_m2": 11.2, "resistivity_times_mean_free_path_along_worst_axis_1e-16_ohm_m2": 38.7}, "ground_state": {"method": "r²SCAN", "program": "dft", "energy_above_hull_meV_per_atom": 37, "magnetic_order": "none"}, "notes_on_the_results": {"notes": ["The plasma frequency is 5.67 eV in the ab plane and 2.79 along c, with a root mean square of 4.91. On their own k-mesh, these sums have 0.43 states per eV and atom at the Fermi level.", "The resistivity times λ is 11.2 × 10⁻¹⁶ Ω m² in the ab plane and 38.7 along c, with a harmonic mean of 14.7."]}, "run_times": {"this_property": ["r²SCAN single point with band energies (10 atoms, 196 k-points, bands at 42 k-points): 27 s on 4 vCPUs (AMD EPYC).", "r²SCAN single point with band energies, 6 runs (10 atoms, 196 k-points): from 18 s (bands at 105 k-points) to 53 s (bands at 320 k-points) on 16 vCPUs (AMD EPYC), summing to 3.5 min.", "BoltzTraP2, band interpolation and Boltzmann transport, 4 runs (10 atoms, 6 bands): from 4 s (42 irreducible k-points) to 6 s (605 irreducible k-points) on 4 vCPUs (AMD EPYC), summing to 22 s.", "Together these used 58 vCPU-minutes."]}}